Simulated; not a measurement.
{"what": "Modifying a surface, as before an etch: NH₂ replaced by Cl, on AlN(10-10), with one NH₂ on each top Al and one H on each top N", "coverage": "1 exchange in the cell, which is 1.1 per nm², or 1/6 for each (1×1) cell of the unreconstructed face", "series": "The coverage changes, through 1, 2, 4 and 6 in the cell.", "method": "Plane-wave PAW DFT in our DFT code, with a smooth cutoff centred on 570 eV, a Γ-centred 2×2 mesh, a dipole correction, and Gaussian smearing of 0.02 eV, extrapolated to zero. Slabs and gases were relaxed in r²SCAN+rVV10. RPBE, rev-vdW-DF2 and HSE06 are single points on the r²SCAN+rVV10 structures and lattice, and of those only rev-vdW-DF2 has dispersion. The cell keeps the untreated lattice, so a modified layer can be strained. Energies have no zero-point, thermal or spin–orbit terms, and none is a barrier. Each slab's energy had a search for lower electronic states, spin-polarised ones included (a lighter one in HSE06). Each gas is the lowest of a few shapes, in each functional's own lowest spin, which needn't be the measured ground state.", "starting_surface": "Al₄₈H₃₆N₆₀, over 92.6 Å². The slab was cut from the bulk crystal, with 4 bilayers and the same ending on its back. That and the lowest 2 bilayers are held. The best arrangements from annealing with the learned potential PET-MAD-S were at most 0.01 eV lower in DFT.", "search": "Basin hopping with short anneals, on the learned potentials PET-MAD-XS and PET-MAD-S (1.6), which have no spin, tried 4,373 structures, with the added atoms on the surface, in its bonds and beneath it. The lowest structures on like materials and with other added elements were also tried here, first on a learned potential. The surface's own atoms could move, but none was added or lost beyond the exchange, which fixes only the net composition. A structure didn't count if a molecule had come off (but for a hydride that hydrogen bonds hold), if two like added atoms had bonded, if one lay among the held atoms, or if it stood over 6 Å above the starting top. DFT calculated 12 of them and relaxed 7, with PET-MAD-S choosing the optimiser's steps. The lowest in this cell needn't be the real surface's form, nor one that it can reach.", "known_errors": "This surface's values haven't been checked against measurements. On elemental metals, r²SCAN+rVV10 overbound 14 measured adatoms by a mean 12% of their bonds (0.41 eV), and RPBE erred by 5%. Against nine measured enthalpies of reactions among main-group gases, the bare electronic energies were off by a mean 2% (0.16 eV) in r²SCAN+rVV10, 8% in RPBE, 5% in rev-vdW-DF2 and 2% in HSE06. Against four of tungsten's fluorides, which also lack spin–orbit coupling, r²SCAN+rVV10 overbound by a mean 7% (0.9 eV). Removal energies haven't been checked against measurements, and aren't etch rates. They can jump by several eV between coverages, with how well the hole heals. Of about 1,600 whose remaining atoms another calculation also reached, a fifth were over 10% lower with the rest in its lowest known form. RPBE's removal energies can be far below the others'. In one test each on Si, TiN and HfO₂, relaxing the slabs in RPBE at its own volume raised them by 1, 5 and 19% (up to 0.65 eV), which closed under a fifth of that difference. A second search, twice as hard and from another seed, ended over 0.05 eV a cell above or below the first in 3 of 78 plain overlayers, and in 33 of 76 rebuilt layers. Those 33 differed by a median 3% of the mean reaction energy (0.04 eV), and four by over 10%. On the same structures and one k-point, VASP differed from our DFT code by a mean 0.7% in both 173 reaction energies (0.01 eV) and 100 removal energies (0.03 eV).", "lowest_structure_in_r²SCAN+rVV10": "The added atoms lie on the surface, and break none of its back bonds.", "reaction_energies_eV (negative is downhill)": [{"reaction": "NH₂(surface) + HCl(g) → Cl(surface) + NH₃(g)", "mean_from_the_starting_surface": {"r²SCAN+rVV10": -1.04, "RPBE": -0.99, "rev-vdW-DF2": -0.99, "HSE06": -1.04}, "methods_on_its_sign": "they agree"}, {"reaction": "NH₂(surface) + 1/2 Cl₂(g) → Cl(surface) + 1/2 N₂(g) + H₂(g)", "mean_from_the_starting_surface": {"r²SCAN+rVV10": -1.01, "RPBE": -1.09, "rev-vdW-DF2": -1.0, "HSE06": -0.91}, "methods_on_its_sign": "they agree"}], "the_modified_layer": {"about": "All in r²SCAN+rVV10, as means over each group. For the surface's own atoms, two numbers are the values before and after the modification. Bonds are judged by distance. A back bond joins two of the starting surface's atoms, other than H and terminal groups, and counts as broken once it's 25% longer or another atom has gone into it. ICOHP (more negative for a stronger covalent bond, and not a bond energy) and the bond order ICOBI come from our DFT code's own, still provisional projection, and compare only between bonds of the same elements. Bader's charges are left out where their basins are in doubt. Löwdin's depend on the projection, and show only trends.", "added_atoms": [{"atoms": "1 Cl, bonded to 1 Al", "height_over_those_Å": 2.11, "Bader_charge_e": -0.84, "Löwdin_charge_e": -0.34, "Cl–Al": {"length_Å": 2.181, "ICOHP_eV": -6.61, "ICOBI": 0.75}}], "lowest_and_highest_added_atom_over_the_starting_top_Å": [-0.43, -0.43], "mean_distance_to_the_nearest_like_added_atom_Å": {"Cl": 9.95}, "the_surface's_atoms": [{"atoms": "1 Al, bonded to 1 Cl of the added atoms", "rise_Å": -0.05, "Bader_charge_e": [2.51, 2.5], "change_of_Löwdin_charge_e": -0.07, "back_bonds_an_atom": {"before": 3.0, "kept": 3.0}, "kept_back_bonds": {"to": "N", "length_Å": [1.898, 1.875], "ICOHP_eV": [-5.41, -5.57], "ICOBI": [0.581, 0.61]}}], "broken_back_bonds_in_the_cell": 0}, "levels_eV": {"about": "The edges are the highest filled and lowest empty levels on the mesh, from the vacuum over the top face. The whole slab's are often states of its untreated back, so the upper half's take only levels with a third or more of their weight above about the starting slab's middle, and can jump by 1 eV or more as a level crosses that share. They are a thin slab's, which may be surface states, and aren't the bulk's ionisation energy or electron affinity.", "edges": {"r²SCAN+rVV10": {"before": {"whole_slab": [-5.29, -1.14], "upper_half": [-5.29, -1.14]}, "after": {"whole_slab": [-5.6, -1.54], "upper_half": [-5.6, -1.21]}}, "HSE06": {"before": {"whole_slab": [-5.93, -1.02], "upper_half": [-5.93, -1.02]}, "after": {"whole_slab": [-6.25, -1.44], "upper_half": [-6.25, -1.11]}}}, "rise_of_the_vacuum_level_over_the_held_atoms'_potential": {"r²SCAN+rVV10": 0.45, "RPBE": 0.44, "rev-vdW-DF2": 0.43, "HSE06": 0.46}}, "other_structures": {"others_that_r²SCAN+rVV10_relaxed_to_within_0.01_to_0.2_eV_a_cell": 2}, "structure": {"about": "Relaxed in r²SCAN+rVV10, in Cartesian Å, and without its 96 deepest atoms.", "cell": [[10.556, 0.0, 0.0], [-4.685, 8.773, 0.0], [0.0, 0.0, 34.0]], "added": ["Cl 0.55 2.51 15.60"], "others": ["H 5.50 5.65 16.04", "H 0.37 8.53 16.03", "H -2.35 7.05 16.03", "H 2.79 3.64 15.97", "H 7.59 1.10 15.96", "H 9.18 1.21 15.70", "H 4.35 4.07 15.59", "H 1.92 8.28 15.58", "H -0.79 6.94 15.56", "H 7.05 5.47 15.56", "N 8.32 0.90 15.28", "N 6.08 5.38 15.27", "N 0.96 8.23 15.26", "N -1.75 6.81 15.26", "N 3.44 3.83 15.22", "H 1.51 0.50 14.39", "H 1.84 6.37 14.38", "H -0.90 4.93 14.37", "H 4.57 7.86 14.37", "H 6.92 3.46 14.37", "H 4.18 2.06 14.34", "Al 2.97 4.37 13.56", "Al 8.02 1.44 13.56", "Al 0.61 8.76 13.55", "Al 5.70 5.84 13.55", "Al -2.12 7.29 13.54", "Al 0.21 2.93 13.49", "N 2.05 6.03 13.43", "N 4.78 7.50 13.43", "N 1.65 0.19 13.43", "N -0.69 4.58 13.43", "N 7.13 3.12 13.43", "N 4.40 1.64 13.42", "N -0.89 1.68 12.63", "N 1.85 3.14 12.62", "N 6.93 0.21 12.61", "N -3.23 6.07 12.61", "N 4.59 4.61 12.61", "N -0.49 7.53 12.61", "Al 10.54 0.01 12.59", "Al 3.12 7.33 12.58", "Al 2.73 1.48 12.58", "Al 8.19 4.41 12.58", "Al 0.39 5.88 12.58", "Al 5.46 2.94 12.58"]}, "beyond_DFT": {"method": "The RPA is exact exchange and the random-phase approximation's correlation on PBEsol's orbitals, in our DFT code, as single points without spin on the r²SCAN+rVV10 structures, and rSE adds renormalised single excitations. The slabs have one shifted k-point, or 2×2 where that needed a large correction, and 10 Å or more of vacuum, and the response a cutoff of 200 eV, with our DFT code's own corrections for the mesh and that cutoff. A 2×2 mesh moved three such energies by at most 2%, and six with large corrections by 1 to 22% (about 0.02 eV at most). 400 eV moved three on Si(100) by about 1%. These values haven't been checked against measurements.", "k_mesh": "1×1", "reaction": "NH₂(surface) + HCl(g) → Cl(surface) + NH₃(g)", "mean_from_the_starting_surface_eV": {"RPA": -1.02, "RPA+rSE": -1.01}}, "run_times": ["r²SCAN+rVV10 relaxation of the starting surface in our DFT code, with other functionals' single points (144 atoms): 499 s on 16 vCPUs (AMD EPYC).", "r²SCAN+rVV10 relaxations of a gas in our DFT code, with other functionals' single points, 5 runs (2 to 4 atoms): 29 to 291 s each on 8 vCPUs (AMD EPYC).", "r²SCAN+rVV10 relaxations with the treatment undone, in our DFT code (144 atoms): 649 s on 16 vCPUs (Intel Xeon).", "HSE06 single points in our DFT code, from r²SCAN+rVV10's states, 2 runs (142 to 144 atoms): 369 to 591 s each on 32 vCPUs (AMD EPYC 9755, Intel Xeon).", "basin hopping on the learned potentials PET-MAD-XS and PET-MAD-S (1.6), 2 runs (142 atoms): 2,027 to 2,065 s each on 16 vCPUs (AMD EPYC, Intel Xeon).", "r²SCAN+rVV10 relaxations of a coverage's candidates in our DFT code, with other functionals' single points (142 atoms): 2,456 s on 16 vCPUs (Intel Xeon).", "relaxations with a learned potential, and not DFT, 3 runs (142 atoms): 1 s each on one shared H100.", "a look for atoms to remove, on the learned potential PET-MAD-S (1.6): 1 s on 16 vCPUs (AMD EPYC).", "the RPA on PBEsol's orbitals, in our DFT code, 3 runs (2 to 144 atoms): 12 to 41 s each on one H100.", "the RPA on PBEsol's orbitals, in our DFT code (4 atoms): 11 s on one H200."]}